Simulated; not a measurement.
{"formula": "Ba3Ag2As4", "space_group": "C2/m", "property": "optical response and colour of a metal", "method": {"name": "r²SCAN+rVV10", "program": "dft", "known_error": "In our tests on 21 metals, its reflectance near 633 nm missed the measured one by 4 percentage points in the median, but by 19 to 28 in copper, TiN and AuAl₂, and in an earlier test by 38 in VN."}, "notes": ["The spectrum is that of independent particles, without local fields or spin–orbit coupling. The free electrons' damping isn't calculated, but taken as 0.1 eV. The transitions between bands are smeared by 0.1 eV, and their lifetimes, which would smooth peaks and dips, are left out.", "A reflectance is a flat surface's at normal incidence, and the colour is that of its mirror reflection in daylight. They and ε are means over polarisations. The film is free-standing and has that mean ε, and the sunlight is AM1.5G. The sphere is far smaller than the wavelength, and a value for a range is a mean over photon energy.", "r²SCAN+rVV10 puts the filled d bands of Ag too high, so any transitions from them begin too low, in a true metal by some tenths of an eV."], "caution": "Some of these results are doubtful; see the notes after them.", "structure": {"cell": {"a": 12.205, "b": 4.538, "c": 9.281, "beta": 102.54}, "sites": [["Ba", "2a", 0, 0, 0], ["Ba", "4i", 0.357, 0, 0.3414], ["Ag", "4i", 0.3663, 0, 0.7265], ["As", "4i", 0.0805, 0, 0.3684], ["As", "4i", 0.2852, 0, 0.963]], "relaxed_in": "r²SCAN+rVV10", "starting_structure": "a calculated one from the Alexandria database"}, "values": {"unscreened_plasma_energy_of_free_electrons_eV": null, "polarisation_of_plasmon_and_onset": "none, as they are those of the mean ε", "lowest_plasmon_eV": null, "interband_onset_eV": null, "reflectance_percent": {"450 nm": 38, "550 nm": 36, "633 nm": 36, "650 nm": 36}, "permittivity_at_633_nm": {"ε1": 7.0, "ε2": 8.9}, "interband_ε2": {"0.5 eV": 36, "0.75 eV": 20, "1 eV": 14, "1.25 eV": 8.2, "1.5 eV": 7.3, "2 eV": 8.9, "3 eV": 11, "5 eV": 6.5}, "colour_CIELAB": {"L*": 67, "a*": 0, "b*": -2, "C*": 2}, "sunlight_absorbed_by_an_opaque_piece_percent": 60, "daylight_through_a_10_nm_film_percent": 43, "width_of_hyperbolic_range_eV": 0.0, "absorption_of_a_small_sphere_in_water_um2_per_um3": {"400 to 700 nm": 14, "700 to 1350 nm": 6.6}, "mean_interband_ε2_from_800_to_2500_nm": 15}, "ground_state": {"method": "r²SCAN+rVV10", "program": "dft", "energy_above_hull_meV_per_atom": 51, "magnetic_order": "none"}, "notes_on_the_results": {"notes": ["In this method it is a semimetal, whose few free carriers depend on how the Fermi level is smeared. Their plasma energy comes out about 1.5 eV (2.2 along b, 1.2 at 35° from c and 0.5 at 47° from a), which is too rough to count as a value, and the plasmon gets none either.", "Up to 8 eV, the mean ε₂ of the transitions between bands has a local peak of 11 at 3.1 eV. It is already over 1 at 0.3 eV, the lowest energy that is looked at, so no onset is given.", "At 633 nm, depending on the polarisation, the reflectance runs from 33 to 38%, a contrast of 6 points by the unrounded values.", "Between 0.5 and 5 eV, a small sphere of it in water absorbs with its most prominent peak at 1.31 eV, where its cross-section for each volume is 9.4 μm² per μm³ and ε is −1.7 + 6.8i for the polarisation that absorbs most. By 5 eV that cross-section has risen further, to 64. The sphere's plasmon needs ε₁ near −3.5 and a small ε₂.", "From 3.38 eV to 6.01 eV, ε₁ is negative for one polarisation and positive for another, and that is the widest of several such stretches. But to count as hyperbolic it has to be larger in size than ε₂ in both, and no such range is 0.05 eV wide. Within that stretch it comes nearest at 4.48 eV, where ε is −3.6 + 6.6i along b and 4.3 + 6.4i at 26° from a."]}, "run_times": {"this_property": ["r²SCAN+rVV10 single point with independent-particle optics (9 atoms, 240 k-points, 148 bands, k·p interpolation between the k-points): 46 s on 16 vCPUs (AMD EPYC)."]}}